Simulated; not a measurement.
{"formula": "RbAgPuS3", "space_group": "P2_1/m", "property": "refractive index and optical absorption", "method": {"name": "r²SCAN+rVV10 by independent particles, moved to HSE06's gap, without excitons, local fields, phonons or spin–orbit coupling", "program": "dft", "known_error": "We have no test on magnets, and in our tests on 54 other crystals with direct gaps over 1.2 eV, it missed the refractive index measured below the gap by 3% on average."}, "notes": ["Spin–orbit coupling, which is left out, splits a partly filled f shell, and may change the gap and this spectrum markedly.", "The onsets share the error of HSE06's gap. We have no test on such magnets, and in our tests on four magnetic dioxides of actinides HSE06 missed the measured gap by 0.3 eV on average.", "The remaining notes are on the crystal's structure and ground state.", "A partly filled 5f shell has several states in r²SCAN, and a calculation can end in one that is up to 0.1 eV per atom above the lowest, with another gap and another ranking of the magnetic orders.", "r²SCAN puts the filled 5f levels of plutonium too high and the empty ones too low, so the real gap may be much wider than r²SCAN's.", "r²SCAN+rVV10 can choose the wrong magnetic order, or give one to a crystal that really has none."], "caution": "Some of these results are doubtful; see the notes after them.", "values": {"refractive_index_at_long_wavelengths": 2.61, "electronic_permittivity": 6.9, "refractive_index_at_589_nm": 2.58, "refractive_index_at_589_nm_by_polarisation": {"at 17° from c": 2.34, "at 35° from a": 2.65, "along b": 2.7}, "birefringence_at_long_wavelengths": 0.703, "birefringence_at_589_nm": 0.366, "abbe_number": null, "onset_of_direct_absorption_at_1_per_μm_eV": 1.05, "onset_above_band_gap_eV": 0.1, "onset_of_direct_absorption_at_10_per_μm_eV": 1.72, "direct_absorption_at_589_nm_per_μm": 12, "efficiency_of_an_ideal_solar_cell_0.5_μm_thick_by_direct_absorption_percent": 27.4}, "structure": {"cell": {"a": 8.609, "b": 4.122, "c": 9.448, "beta": 107.67}, "sites": [["Rb", "2e", 0.2192, 0.25, 0.2598], ["Ag", "2e", 0.0754, 0.25, 0.5991], ["Pu", "2e", 0.6804, 0.25, 0.1523], ["S", "2e", 0.1256, 0.25, 0.8747], ["S", "2e", 0.5326, 0.25, 0.8526], ["S", "2e", 0.7629, 0.25, 0.4458]], "relaxed_in": "r²SCAN+rVV10", "starting_structure": "a calculated one from the Alexandria database"}, "ground_state": {"method": "r²SCAN+rVV10", "program": "dft", "energy_above_hull_meV_per_atom": 42, "magnetic_order": "ferromagnetic", "kind_of_order_is_decided_in_this_method": false}, "notes_on_the_results": {"notes": ["Every transition is moved up by 0.62 eV, which makes the least direct gap 1.04 eV, as in HSE06. The band gap in HSE06 is 0.94 eV, and without phonons nothing is absorbed between the two.", "The transition across r²SCAN+rVV10's least direct gap, at Γ, is weak: its Kane energy 2|p|²/m is 0.09 eV, as a mean over polarisations. That is summed over the 2 transitions within about 0.03 eV of the lowest. The first transition at that point whose mean Kane energy is 1 eV or more lies 2.20 eV higher.", "Some polarisation reaches 1 per μm at 1.04 eV, and at 1.31 eV all of them do, a spread of 0.27 eV. The first polarisation lies at 40° from c and the last at 36° from a, 76° apart.", "Up to 8 eV, the mean ε₂, smoothed by 0.1 eV, has peaks of 3.1 at 1.3 eV, 3.3 at 2.3 eV, 4.6 at 4.5 eV and 4.7 at 5.5 eV.", "Light of 589 nm lies above the direct gap, so the index there is the real part of a complex one, which we haven't tested and which can change fast with the wavelength. The mean index doesn't rise from 656 nm to 486, where it is 2.59 and 2.22, so it has no Abbe number.", "The mean indices, the absorption, its onsets and the efficiency are from n and k averaged over the three principal polarisations, whose permittivities are the eigenvalues of the complex tensor. The electronic permittivity is the mean of those eigenvalues in the static limit, and so needn't be the mean index squared. At 589 nm the three polarisations have indices of 2.34, 2.70 and 2.70, and coefficients 4πk/λ of 2.9, 25 and 8.2 per μm. The principal polarisations aren't all linear here, so their indices differ from those of linear ones, which give the birefringence. The onsets that are given for single polarisations are for linear ones, which needn't be these. Where the polarisations differ much, a real film or powder can be far from their mean, depending on its grains' size and orientation.", "Sunlight (AM1.5G) offers 51.2 mA/cm² above the band gap of 0.94 eV, of which a film 500 nm thick on a mirror, with no reflection at its front, absorbs 45.6 by direct transitions. With only the radiative loss of a perfect absorber with that gap, a film's efficiency would be 27.4%. That is as uncertain as the absorption near the edge.", "The shift exceeds the gap that it corrects, so the strength of the absorption near the edge is uncertain. Where that absorption is strong, the index is uncertain too, even at long wavelengths. In a magnet one shift for all transitions is crude, and those within an ion's own shell, which colour many such crystals, are missing. With Pu, spin–orbit coupling could lower the edge by anything from almost nothing to about 1.2 eV, and no value from this spectrum is corrected for that. If p, d or f levels of Pu form a band edge, spin–orbit coupling mixes them, which can brighten a weak or forbidden transition, though not one that parity forbids, and can shrink the spread between polarisations. r²SCAN+rVV10 misplaces the f levels of Pu, so the transitions from or to them are unreliable.", "The remaining notes are on the crystal's structure and ground state.", "The crystal lies 42 meV per atom above another structure of this formula, one built by analogy with a form of RbAgUS₃, in space group Cmcm.", "The ground state's moments on plutonium are the spins alone, without the orbital moments that spin–orbit coupling brings. The real moments on plutonium, and their order, may be quite different, or they may vanish.", "The magnetic order is undecided, since the lowest states are too close to rank with confidence.", "The gap depends on the order: in r²SCAN+rVV10 and on the same k-points, another state, with opposed spins and no net moment, has a gap that is 0.09 eV wider."]}, "run_times": {"this_property": ["HSE06 single point with band energies, 2 runs (12 atoms, 30 k-points, bands at 9 k-points, spin-polarised): 7.0 to 9.8 min each on 16 vCPUs (Intel Xeon).", "PBEsol+U single point, 2 runs (12 atoms, 12 k-points, spin-polarised): 6 to 43 s each on 4 vCPUs (AMD EPYC).", "PBEsol+U search for the lowest filling of the orbitals (12 atoms, 12 k-points, spin-polarised, light settings): 84 s on 4 vCPUs (AMD EPYC).", "r²SCAN+rVV10 single point with independent-particle optics, 2 runs (12 atoms, 192 k-points, spin-polarised): 2.1 min (1 k-point for the optics, 40 empty bands) and 14 min (82 empty bands, k·p interpolation between the k-points) on 16 vCPUs (Intel Xeon).", "Together these used 9.0 vCPU-hours."]}}